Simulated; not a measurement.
{"formula": "Ta2Co", "space_group": "I4/mcm", "property": "lattice thermal conductivity", "of": {"temperature_K": 600}, "method": {"name": "the phonons' Boltzmann equation with three-phonon, four-phonon and isotope scattering but none by electrons, and wave-like tunnelling between branches, on forces from r²SCAN", "program": "The DFT code, phono3py 4.13 and FourPhonon 1.3, with our own scripts for the force constants", "known_error": "In our test on six metals, against the lattice's part in published calculations that have the electrons' scattering, three came within 15% and three were about 2 to 4 times too high, and four carbides and nitrides that we checked for their high values were 4 to 9 times too high."}, "notes": ["The conductivity is a mean over directions, for the perfect lattice as it is at 0 K, whether or not that survives to this temperature.", "The force constants were fitted to the forces in 108 randomly displaced supercells, without the long-range forces of Born charges, which need a gap.", "In r²SCAN the crystal has no gap, or one of under 0.1 eV. Heat that electrons carry, which is most of a good metal's, is left out, and so is their scattering of phonons. In our test, InAs, InSb and black phosphorus, whose calculated gaps are under 0.1 eV, came within 13% of their measured conductivities. Cu, TiC and θ-TaN came within 15% of the lattice's part in published calculations that have that scattering, but W was 4 times as high. Al was about 2 to 3.5 times as high as published even without it.", "The strongest bonds set the cubic forces' share, which says little of a loosely held atom.", "The carriers' medians are weighted by the heat that each mode carries, and that of the free path needn't be the product of the other two. These medians follow whichever modes still carry the heat, so more scattering can raise them.", "Branches are counted from the lowest at each wavevector.", "The phonons' mesh has 2,106 wavevectors, and a listed mode's share of the heat is that of all its equivalent wavevectors together. The modes nearest Γ also stand for the longer waves that the mesh misses, so their shares, and those of the lowest frequencies, depend on the mesh.", "Tunnelling between branches is in the conductivity, and is left out of the shares of the heat and of the medians. Tunnelling isn't calculated again for any figure in grains, with one isotope or without four-phonon scattering.", "The grains' walls are taken to scatter every phonon.", "The heat capacity and the diffusivity too are the vibrations' alone.", "The supercells' electrons are smeared by 0.2 eV, which weakens any anomaly that comes from the Fermi surface.", "Wavevectors q are in the reciprocal axes of the conventional cell.", "The values leave out spin–orbit coupling."], "caution": "Some of these results are doubtful; see the notes after them.", "values": {"conductivity_W_per_m_K": 9.1, "conductivity_by_axis_W_per_m_K": {"a": 6.9, "b": 6.9, "c": 13}, "isotopically_pure_conductivity_W_per_m_K": 9.1, "conductivity_in_100_nm_grains_W_per_m_K": 6.3, "lattice_thermal_diffusivity_mm2_per_s": 3.4, "isochoric_heat_capacity_MJ_per_m3_K": 2.67, "heat_carriers": {"median_free_path_nm": 17, "median_speed_km_per_s": 2.3, "median_lifetime_ps": 8.9, "percent_of_heat_capacity_that_carries_half_the_heat": 3.4}, "frequency_below_which_heat_is_carried_cm-1": {"50%": 76, "90%": 261}, "percent_of_heat_by_frequency_cm-1": {"0 to 50": 33, "50 to 100": 31, "100 to 150": 13, "150 to 200": 5, "200 to 250": 8, "250 to 300": 10, "over 300": 1}, "percent_of_heat_by_branch": {"1": 16, "2": 22, "3": 25, "4": 2, "5": 1, "6": 2, "7 to 18": 33}, "modes_that_carry_the_most_heat": [{"branch": 3, "at": "q = (1/9, 0, 0)", "equivalent_wavevectors": 4, "frequency_cm-1": 29, "speed_km_per_s": 4.7, "lifetime_ps": 85, "percent_of_heat": 3.6}, {"branch": 3, "at": "q = (1/9, 0, 1/13)", "equivalent_wavevectors": 8, "frequency_cm-1": 37, "speed_km_per_s": 4.5, "lifetime_ps": 47, "percent_of_heat": 3.0}, {"branch": 3, "at": "q = (0, 0, 1/13)", "equivalent_wavevectors": 2, "frequency_cm-1": 26, "speed_km_per_s": 4.9, "lifetime_ps": 150, "percent_of_heat": 2.8}, {"branch": 2, "at": "q = (1/9, 0, 0)", "equivalent_wavevectors": 4, "frequency_cm-1": 14, "speed_km_per_s": 2.3, "lifetime_ps": 190, "percent_of_heat": 1.9}, {"branch": 2, "at": "q = (1/9, 0, 1/13)", "equivalent_wavevectors": 8, "frequency_cm-1": 21, "speed_km_per_s": 2.5, "lifetime_ps": 88, "percent_of_heat": 1.8}, {"branch": 3, "at": "q = (1/9, 1/9, 1/13)", "equivalent_wavevectors": 8, "frequency_cm-1": 46, "speed_km_per_s": 4.5, "lifetime_ps": 26, "percent_of_heat": 1.4}, {"branch": 3, "at": "q = (1/9, 1/9, 0)", "equivalent_wavevectors": 4, "frequency_cm-1": 40, "speed_km_per_s": 4.6, "lifetime_ps": 40, "percent_of_heat": 1.4}, {"branch": 3, "at": "q = (1/9, 0, 2/13)", "equivalent_wavevectors": 8, "frequency_cm-1": 56, "speed_km_per_s": 4.3, "lifetime_ps": 26, "percent_of_heat": 1.2}], "heat_capacity_weighted_anharmonic_linewidth_percent_of_frequency": 1.2, "cubic_forces_at_classical_thermal_displacements_percent_of_harmonic": 16, "four_phonon_percent_of_heat_carrying_phonons_scattering": 9, "tunnelling_percent_of_conductivity": 1}, "structure": {"cell": {"a": 6.079, "c": 4.965}, "sites": [["Ta", "8h", 0.1614, 0.6614, 0], ["Co", "4a", 0, 0, 0.25]], "relaxed_in": "r²SCAN", "starting_structure": "a measured one from the Crystallography Open Database"}, "ground_state": {"method": "r²SCAN", "program": "dft", "energy_above_hull_meV_per_atom": 0, "magnetic_order": "none"}, "notes_on_the_results": {"notes": ["Its phonons live so long that scattering by electrons, which is left out, may well dominate. So the conductivity may be several times too high, and fall too fast with temperature.", "The conductivity would be 11% higher without four-phonon scattering, and 2% lower in the relaxation-time approximation.", "Our own correction for the longest sound waves, which phono3py's mesh samples poorly, gives 8% of the conductivity.", "A separate calculation of its harmonic spectrum, by frozen waves, found no imaginary mode at its own wavevectors."]}, "run_times": {"this_property": ["Drawing of randomly displaced supercells: 1 s on 4 vCPUs (AMD EPYC).", "r²SCAN single point, 102 runs: from 11 s (18 atoms, 75 k-points) to 2.9 min (30 atoms, 96 k-points) on 16 vCPUs, summing to 67 min.", "r²SCAN single point, 10 runs (18 atoms): from 58 s (50 k-points) to 2.0 min (60 k-points) on 4 vCPUs (AMD EPYC), summing to 15 min.", "phono3py and FourPhonon, phonon Boltzmann transport with three-phonon scattering and randomly sampled four-phonon processes, after a fit of force constants to given forces (6 atoms, 2,106 three-phonon q-points): 2.6 min on 16 vCPUs (AMD EPYC).", "Together these used 20 vCPU-hours."]}}